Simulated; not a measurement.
{"formula": "FeAsO4", "space_group": "P2_1/c", "property": "orbital make-up of the electronic states", "method": {"name": "r²SCAN+U (U = 2.5 eV on Fe), with Löwdin's projections of the states", "program": "our DFT code", "known_error": "In our tests on eleven compounds of Cr to Ni, VASP's U, which acts on other orbitals than our DFT code's, gave the d states 1 to 9 points more of the valence edge, in one made the lowest empty state another band's, and moved the d states' centre up by up to 0.4 eV and the anion's p down by up to 0.6 in the five where those were compared, while another choice of orbitals often changes a share by 10 to 60% of itself."}, "notes": ["Our DFT code projects the states on free atoms' orbitals, made orthogonal by Löwdin's method, and our own script averages over energy, so counts and shares are approximate.", "A shell's centre is the mean energy of the middle 80% of its filled states, over all its element's atoms, and its marks are the means around their 10% and 90% points. Its count includes its share of the bonds, so a formally empty shell has one too.", "What a shell has below the lowest energy that is counted, as in the 2s bands of N, O and F, is left out, so its count can be short.", "Energies are from the valence-band top, and states are counted down to −12 eV, or −17 for As 4s. A shell may have gaps between its marks, so its centre is a mean and needn't be a level. Weight in a distant band can pull a mark far out, and the centre too.", "The U lowers the filled states of the shell that it acts on and raises the empty ones, so these figures depend on its size.", "The shares of the highest filled and the lowest empty state are means over any states that are degenerate with them. Those within 0.3 eV can differ, since a flatter band nearby can outweigh that state.", "The rest of the states lies in shells that aren't named, such as most elements' outer s, or in no orbital, as between the atoms. Most metals' empty p shells aren't projected on, so their neighbours' counts and shares take in part of that weight.", "The remaining notes are on the crystal's structure and ground state.", "In our tests on oxides, the gap in r²SCAN with a U missed measured ones by 0.5 eV on average, and was about as often too wide as too narrow.", "r²SCAN+U can choose the wrong magnetic order, or give one to a crystal that really has none."], "caution": "The crystal's structure or ground state is in some doubt; see the notes after the results.", "values": {"filled_shells": {"Fe 3d": {"electrons_per_atom": 5.6, "centre_eV": -5.37, "lower_mark_eV": -7.1, "upper_mark_eV": -1.5}, "As 4s": {"electrons_per_atom": 0.5, "centre_eV": -8.83, "lower_mark_eV": -9.3, "upper_mark_eV": -5.9}, "As 4p": {"electrons_per_atom": 1.1, "centre_eV": -4.81, "lower_mark_eV": -6.7, "upper_mark_eV": -2.1}, "O 2p": {"electrons_per_atom": 5.1, "centre_eV": -2.48, "lower_mark_eV": -6.5, "upper_mark_eV": -0.5}}, "shares_within_0.3_eV_of_the_valence_band_top_percent": {"O 2p": 87, "Fe 3d": 10, "the rest": 2}, "shares_within_0.3_eV_of_the_conduction_band_bottom_percent": {"Fe 3d": 86, "O 2p": 10, "As 4s": 1, "As 4p": 1, "the rest": 2}, "shares_of_the_highest_filled_state_percent": {"O 2p": 85, "Fe 3d": 12, "the rest": 2}, "shares_of_the_lowest_empty_state_percent": {"Fe 3d": 87, "O 2p": 7, "As 4s": 2, "As 4p": 1, "the rest": 3}}, "structure": {"cell": {"a": 5.04, "b": 8.133, "c": 7.991, "beta": 113.24}, "sites": [["Fe", "4e", 0.0895, 0.0398, 0.3252], ["As", "4e", 0.3491, 0.7022, 0.5744], ["O", "4e", 0.1339, 0.6256, 0.0242], ["O", "4e", 0.2353, 0.5781, 0.3923], ["O", "4e", 0.308, 0.2365, 0.3673], ["O", "4e", 0.3268, 0.6038, 0.7524]], "relaxed_in": "r²SCAN+U (U = 2.5 eV on Fe)", "starting_structure": "a measured one from the Crystallography Open Database"}, "ground_state": {"method": "r²SCAN+U", "program": "our DFT code", "energy_above_hull_meV_per_atom": 0, "magnetic_order": "antiferromagnetic"}, "notes_on_the_results": {"notes": ["The remaining notes are on the crystal's structure and ground state.", "A non-collinear magnetic order, of which none was calculated, is likely to be lower."]}, "run_times": {"this_property": ["Our DFT code, r²SCAN+U single point with density of states (24 atoms, 60 k-points, 672-point k-mesh for the density of states, spin-polarised): 2.9 min on 16 vCPUs (AMD EPYC)."]}}